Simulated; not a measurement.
{"formula": "TlAgSe2", "space_group": "P6_3/mcm", "property": "the band gap as a Kohn–Sham gap plus an explicit derivative discontinuity", "method": {"name": "the GLLB-SC potential, starting from the crystal as relaxed in r²SCAN+rVV10", "program": "GPAW 26.7.0", "run_in": "GLLB-SC", "in_general": "Kuisma and colleagues' potential (2010) models exact exchange, and jumps when an electron is added. It runs self-consistently on the ground state's structure, in any antiferromagnetic order, without spin–orbit coupling. Against measured gaps (Tran and Blaha's list, 2017), at measured cells, ours err by 0.35 eV without bias for 29 common s–p semiconductors. They average 0.8 eV too high for 19 wide-gap insulators, and 0.9 too low for four copper(I) compounds. GPAW gives the levels and the discontinuity, and our own scripts find the band edges. Any check in JDFTx uses pseudopotentials from an atomic solver of our own, since it can't read GPAW's files."}, "caution": "Some of these results are doubtful; see the notes after them.", "structure": {"cell": {"a": 10.158, "c": 7.409}, "sites": [["Tl", "2a", 0, 0, 0.25], ["Tl", "4c", "1/3", "2/3", 0.25], ["Ag", "6g", 0.2939, 0, 0.25], ["Se", "12i", 0.2034, 0.4068, 0]], "relaxed_in": "r²SCAN+rVV10", "starting_structure": "a measured one from the Crystallography Open Database"}, "values": {"band_gap_in_GLLB-SC_in_eV": 0, "excess_of_the_least_direct_gap_over_the_band_gap_in_GLLB-SC_in_eV": null}, "notes_on_the_results": {"notes": ["Band gap in GLLB-SC, by GPAW, on the structure that r²SCAN+rVV10 gave: none, as the valence and conduction bands overlap, by at least 0.10 eV. It was run without spin, as the ground state has no moments, so a gap that needs moments, as a Mott insulator's does, would be missed.", "With no gap between the Kohn–Sham levels, there is no derivative discontinuity to add.", "Band gap in r²SCAN+rVV10 itself, by our DFT code in the ground state: none, as the valence and conduction bands overlap, by at least 0.09 eV."], "on_the_method": {"caveats": ["This structure dates from 1965 and is probably wrong: it has flat rings of six Se, and most of its Tl has no bond to Se."]}}, "run_times": {"this_calculation": ["GPAW, GLLB-SC ground state and band-edge search (24 atoms, 45 k-points): 16 min on 16 vCPUs (AMD EPYC)."]}}